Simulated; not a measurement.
{"series": "Guests making the same hops into vacancies of amorphous Ru₄₆W₂₈N₂₆, in which only the guest changes", "guest": "Ga", "host": "amorphous Ru₄₆W₂₈N₂₆", "what": "One Ga atom on a site of Ru or W, hopping into a vacancy of that site's element beside it. A real glass needn't diffuse by vacancies, which can close up, above all when it's warm.", "method": "Plane-wave PAW DFT in our DFT code, in neutral cells at the host's own lattice, with a Gaussian smearing of 0.1 eV and no vibrational terms. r²SCAN relaxed the atoms to about 0.025 eV/Å, and ran climbing-image elastic bands to 0.06, at the one k-point (¼, ¼, ¼) and without the program's default test that a top has only one unstable direction. Its energies are single points with a search for lower electronic states, on a shifted 2×2×2 mesh, with a smooth cutoff centred on 510 eV, and are extrapolated to no smearing. PBEsol and RPBE have the same structures, scaled to the host's volume in that functional, with no relaxation or search of their own, so a very low barrier can come out negative. They start from r²SCAN's state, or for a foreign guest from V to Ni afresh, with a moment on it.", "search": "The learned potential PET-MAD-S 1.6 tried 24 random vacancies, each with up to three of its nearest like atoms. 22 stayed open at both ends of a hop with a barrier, and each took its easiest such hop. r²SCAN ran 12 of them for the host's own atom, and these are among those that it confirmed. So they aren't a fair sample of all its sites, and probably favour that atom over a guest. A guest starts from that atom's band. The potential also relaxed three bowed paths for it, and r²SCAN ran the lowest that went another way, if that was about as low. Other neighbours' hops, and the vacancy's way back round the guest, weren't tried.", "definitions": "The substitution energy is that of exchanging a host atom for the guest, with both elements as reservoirs. It and the binding count from any lower state to which the host relaxed once its atom was put back (host_settled_by_eV). A vacancy's formation energy is against its own element too. The binding is positive where the guest makes the vacancy cheaper to form. The barrier is the path's top over its start. The activation over the host's own atom is the guest's barrier, less that atom's on the same hop and less the binding. An element's reference is its crystal, relaxed in each functional: orthorhombic (α) Ga; hexagonal close-packed Ru; body-centred cubic W. A rate is (kT/h) exp(−barrier/kT), with that prefactor assumed, for a guest that is already at the start. It ignores the hop back, and so is no rate of diffusion. Neighbours lie within 0.45 Å of the sum of the two covalent radii. Charges and volumes are Bader's, and are null where the program warned of unstable basins at or beside the guest, and for Be, whose charges proved erratic. Moments are Hirshfeld's, and in a host that is otherwise no magnet a small one on the cell alone may be an artefact. atoms_near lists those within 3.6 Å of the guest, by their x, y and z from it in Å. band is at the one k-point, and gives each image's distance of the guest from its start in Å, and its energy in eV. Of the other bands, an unfinished one was usually stopped as too high, so its top is no saddle, and one to no well ends under 0.05 eV below its top. band's_warnings are the program's own codes. estimated_change_at_a_relaxed_volume_eV comes from the pressures and the bulk modulus, and isn't included in any value.", "lab_check": "This sort of host hasn't been checked. In metallic glasses, changes between guests in the main method's mean activation over the host's own atom missed those in measured activation energies of diffusion by 105% of their size.", "known_errors": "Sites differ, and one guest's barriers in one host scatter by a median 60% of their mean. A missed path leaves a barrier too high. Twice as many bowed paths from another seed moved 48 barriers by a mean of 0.000 eV (0.0% of their mean size). Going from the one k-point to the mesh moved 1309 barriers of voids and vacancies by a mean of 0.05 eV (5% of their mean size), and a 3×3×3 mesh then moved 16 voids' barriers by a mean of 0.02 eV (1% of their mean size). VASP's r²SCAN, on the same structures, differed from 23 barriers by a mean of 0.005 eV (0.5% of their mean size). The test of a top's order left 13 voids' barriers unchanged, 12 of them in metallic glasses. Three more, in trial cells of nitrides, gave no comparison, as the repeat found a lower start. No larger cell was tried.", "the_host": {"cells": "3 periodic cells with no surface, chosen from four or five for a low energy and no strong Bragg peak, though so small a cell can be partly ordered or demixed. Learned potentials quenched them from the melt (NEP89, under 1 GPa, at about 9 and 30 K/ps; PET-MAD-S 1.6 at about 200 K/ps), with springs to keep hot anions from pairing. The learned PET-MAD-S 1.6 annealed each briefly and kept whichever of 400 or more local disturbances, swaps of unlike atoms among them, lowered it, and r²SCAN relaxed it to about zero stress. Such a glass can still settle further, and a deposited film can be more porous, less pure or crystalline.", "atoms_in_a_cell": {"N": 28, "Ru": 50, "W": 30}, "in_r²SCAN_without_spin": {"density_g_cm3": 13.04, "one_cell's_rough_bulk_modulus_GPa": 260, "states_at_the_Fermi_level_per_eV_and_atom": 0.58, "mean_Bader_charges_e": {"N": -1.32, "Ru": -0.07, "W": 1.34}}}, "over_the_hops": {"on_Ru_sites": {"substitution_energy_eV": {"count": 2, "mean": {"PBEsol": -0.35, "RPBE": -0.28}, "r²SCAN's_range": [-0.17], "r²SCAN's_standard_error": 0.23, "methods'_agreement_beyond_0.05_eV": {"on_each_member's_sign": {"agree": 1, "disagree": 0, "too_close_to_tell": 1}, "on_each_pair's_order": {"agree": 1, "disagree": 0}}}, "binding_to_the_vacancy_eV": {"count": 2, "mean": {"PBEsol": 0.36, "RPBE": 0.32}, "r²SCAN's_range": [0.34], "r²SCAN's_standard_error": 0.05, "methods'_agreement_beyond_0.05_eV": {"on_each_member's_sign": {"agree": 2, "disagree": 0}, "on_each_pair's_order": {"agree": 1, "disagree": 0}}}, "barrier_eV": {"count": 1, "mean": {"r²SCAN": 0.21, "PBEsol": 0.2, "RPBE": 0.14}, "methods'_agreement_beyond_0.05_eV": {"on_each_member's_sign": {"agree": 1, "disagree": 0}}}, "activation_over_the_host's_own_atom_eV": {"count": 1, "mean": {"PBEsol": -0.67, "RPBE": -0.58}, "methods'_agreement_beyond_0.05_eV": {"on_each_member's_sign": {"agree": 1, "disagree": 0}}}}, "on_W_sites": {"substitution_energy_eV": {"count": 2, "mean": {"r²SCAN": 0.66, "PBEsol": 0.88, "RPBE": 0.71}, "r²SCAN's_range": [0.59, 0.73], "r²SCAN's_standard_error": 0.07, "methods'_agreement_beyond_0.05_eV": {"on_each_member's_sign": {"agree": 2, "disagree": 0}, "on_each_pair's_order": {"agree": 1, "disagree": 0}}}, "binding_to_the_vacancy_eV": {"count": 1, "mean": {"r²SCAN": -0.75, "PBEsol": -0.78}, "methods'_agreement_beyond_0.05_eV": {"on_each_member's_sign": {"agree": 1, "disagree": 0}}}, "barrier_eV": {"count": 2, "mean": {"r²SCAN": 0.32, "RPBE": 0.48}, "r²SCAN's_range": [0.3, 0.35], "r²SCAN's_standard_error": 0.03, "methods'_agreement_beyond_0.05_eV": {"on_each_member's_sign": {"agree": 2, "disagree": 0}, "on_each_pair's_order": {"agree": 1, "disagree": 0}}}, "activation_over_the_host's_own_atom_eV": {"count": 1, "mean": {"r²SCAN": -0.33, "PBEsol": -0.25, "RPBE": -0.17}, "methods'_agreement_beyond_0.05_eV": {"on_each_member's_sign": {"agree": 1, "disagree": 0}}}}}, "hops": [{"hop": 1, "cell": 1, "between_sites_of": "W", "left_the_site": "With no vacancy beside it, the guest slid 1.1 Å off the site.", "no_binding": "The guest's places with and without the vacancy are 1.9 Å apart, so the difference between two sites would count as binding.", "doubts": ["Some of these results are doubtful; see the notes after them."], "barrier_eV": {"r²SCAN": 0.3, "PBEsol": 0.26, "RPBE": 0.36}, "end_over_start_eV": {"r²SCAN": 0.28, "RPBE": 0.39}, "substitution_energy_eV": {"r²SCAN": 0.59, "PBEsol": 0.85, "RPBE": 0.67}, "barrier_of_the_host's_own_atom_eV": {"r²SCAN": 1.16, "PBEsol": 1.02, "RPBE": 1.23}, "vacancy's_formation_energy_with_no_guest_eV": {"PBEsol": 1.94, "RPBE": 1.07}, "log10_of_the_hop's_rate_per_s": {"100 °C": {"r²SCAN": 8.9, "PBEsol": 9.4, "RPBE": 8.0, "spread": 1.4}, "400 °C": {"r²SCAN": 10.9, "PBEsol": 11.2, "RPBE": 10.4, "spread": 0.8}}, "in_r²SCAN": {"with_no_vacancy": {"distance_from_the_site_Å": 1.1, "neighbours": {"N": {"count": 1, "shortest_Å": 2.05, "mean_Å": 2.05}, "Ru": {"count": 6, "shortest_Å": 2.6}, "W": {"count": 1, "shortest_Å": 2.81, "mean_Å": 2.81}}, "volume_Å³": 12.8, "moment_μB": 0.0}, "at_the_start": {"neighbours": {"N": {"count": 2, "shortest_Å": 2.0, "mean_Å": 2.02}, "Ru": {"count": 4, "shortest_Å": 2.54, "mean_Å": 2.65}, "W": {"count": 3, "shortest_Å": 2.72, "mean_Å": 2.88}}, "charge_e": 0.82, "volume_Å³": 12.0, "moment_μB": 0.0}, "at_the_top": {"neighbours": {"N": {"count": 2, "shortest_Å": 1.89, "mean_Å": 1.95}, "Ru": {"count": 2, "shortest_Å": 2.54, "mean_Å": 2.66}, "W": {"count": 3, "shortest_Å": 2.68, "mean_Å": 2.88}}, "charge_e": 1.03, "volume_Å³": 11.6, "moment_μB": 0.0, "atoms_near": "N 1.14 -1.30 0.76; N 0.03 1.31 1.52; N 1.23 1.02 -1.80; Ru -1.98 1.36 -0.84; W -1.58 -1.38 -1.67; W 0.26 2.75 0.14; Ru 0.05 -2.75 0.33; N 0.00 -2.45 -1.65; W -1.79 1.36 2.28; N -0.81 -0.16 -3.12; N -0.87 3.02 -1.41; Ru -3.45 -0.30 0.64; Ru 1.74 -1.98 2.43"}, "moving_most_across_the_top": "the guest", "at_the_end": {"neighbours": {"N": {"count": 3, "shortest_Å": 1.9, "mean_Å": 2.02}, "Ru": {"count": 2, "shortest_Å": 2.57, "mean_Å": 2.7}, "W": {"count": 2, "shortest_Å": 2.7, "mean_Å": 2.72}}, "charge_e": 1.13, "volume_Å³": 11.1, "moment_μB": 0.0}, "jump_Å": 1.26, "neighbours_left_behind": 3, "other_atoms_that_moved_over_1_Å": [], "band": [[0.0, 0.0], [0.1, 0.01], [0.3, 0.05], [0.4, 0.09], [0.6, 0.15], [0.8, 0.2], [0.9, 0.26], [1.1, 0.28], [1.2, 0.27], [1.3, 0.25]], "moved_with_spin": false, "rise_in_the_cell's_pressure_from_start_to_top_GPa": -0.34, "estimated_change_at_a_relaxed_volume_eV": {"barrier": -0.01}}, "notes_on_the_results": {"doubts": ["The end lies under 0.05 eV below the top, on the band or in the single points, so the guest may fall straight back.", "At the end, the guest lies over 1 Å from its place in the hop of the host's own atom."]}}, {"hop": 2, "cell": 1, "between_sites_of": "W", "barrier_eV": {"r²SCAN": 0.35, "PBEsol": 0.54, "RPBE": 0.6}, "end_over_start_eV": {"r²SCAN": -0.81, "PBEsol": -0.69, "RPBE": -0.43}, "substitution_energy_eV": {"r²SCAN": 0.73, "PBEsol": 0.91, "RPBE": 0.75}, "binding_to_the_vacancy_eV": {"r²SCAN": -0.75, "PBEsol": -0.78}, "activation_over_the_host's_own_atom_eV": {"r²SCAN": -0.33, "PBEsol": -0.25, "RPBE": -0.17}, "barrier_of_the_host's_own_atom_eV": {"r²SCAN": 1.44, "RPBE": 1.39}, "log10_of_the_hop's_rate_per_s": {"100 °C": {"r²SCAN": 8.1, "PBEsol": 5.6, "RPBE": 4.8, "spread": 3.3}, "400 °C": {"r²SCAN": 10.5, "PBEsol": 9.1, "RPBE": 8.6, "spread": 1.9}}, "in_r²SCAN": {"with_no_vacancy": {"distance_from_the_site_Å": 0.2, "neighbours": {"N": {"count": 2, "shortest_Å": 2.05, "mean_Å": 2.14}, "Ru": {"count": 7, "shortest_Å": 2.53, "mean_Å": 2.79}, "W": {"count": 4, "shortest_Å": 2.91, "mean_Å": 3.04}}, "charge_e": 0.92, "volume_Å³": 10.5, "moment_μB": 0.0}, "at_the_start": {"neighbours": {"N": {"count": 2, "shortest_Å": 1.92, "mean_Å": 2.03}, "Ru": {"count": 6, "shortest_Å": 2.65, "mean_Å": 2.8}, "W": {"count": 3, "shortest_Å": 2.94, "mean_Å": 3.08}}, "charge_e": 1.02, "volume_Å³": 10.7, "moment_μB": 0.0}, "at_the_top": {"neighbours": {"N": {"count": 3, "shortest_Å": 1.81, "mean_Å": 1.85}, "Ru": {"count": 2, "shortest_Å": 2.73, "mean_Å": 2.74}, "W": {"count": 2, "shortest_Å": 3.12, "mean_Å": 3.14}}, "charge_e": 1.57, "volume_Å³": 10.2, "moment_μB": 0.0}, "moving_most_across_the_top": "the guest", "at_the_end": {"neighbours": {"N": {"count": 4, "shortest_Å": 1.91, "mean_Å": 2.03}, "Ru": {"count": 2, "shortest_Å": 2.75, "mean_Å": 2.76}, "W": {"count": 1, "shortest_Å": 2.91, "mean_Å": 2.91}}, "charge_e": 1.49, "volume_Å³": 9.3, "moment_μB": 0.0}, "jump_Å": 2.53, "neighbours_left_behind": 9, "other_atoms_that_moved_over_1_Å": [], "band": [[0.0, 0.0], [0.2, 0.05], [0.4, 0.19], [0.7, 0.27], [1.0, 0.3], [1.4, 0.35], [1.6, 0.25], [2.0, -0.15], [2.2, -0.55], [2.4, -0.77], [2.5, -0.81]], "moved_with_spin": false, "rise_in_the_cell's_pressure_from_start_to_top_GPa": 0.3, "estimated_change_at_a_relaxed_volume_eV": {"barrier": 0.0}}}, {"hop": 3, "cell": 2, "between_sites_of": "Ru", "no_barrier": "From both sites the guest relaxed to within 1 Å of one place, so it makes no hop between them.", "substitution_energy_eV": {"r²SCAN": -0.17, "PBEsol": -0.04, "RPBE": 0.0}, "binding_to_the_vacancy_eV": {"r²SCAN": 0.34, "PBEsol": 0.49, "RPBE": 0.37}, "barrier_of_the_host's_own_atom_eV": {"r²SCAN": 1.18, "PBEsol": 1.12, "RPBE": 1.26}, "vacancy's_formation_energy_with_no_guest_eV": {"r²SCAN": 0.17, "PBEsol": 0.48, "RPBE": 0.08}, "in_r²SCAN": {"with_no_vacancy": {"distance_from_the_site_Å": 0.1, "neighbours": {"N": {"count": 1, "shortest_Å": 2.17, "mean_Å": 2.17}, "Ru": {"count": 7, "shortest_Å": 2.52, "mean_Å": 2.68}, "W": {"count": 3, "shortest_Å": 2.66, "mean_Å": 2.72}}, "charge_e": 0.45, "volume_Å³": 11.2, "moment_μB": 0.0}, "at_the_start": {"neighbours": {"N": {"count": 1, "shortest_Å": 2.04, "mean_Å": 2.04}, "Ru": {"count": 6, "shortest_Å": 2.51, "mean_Å": 2.74}, "W": {"count": 3, "shortest_Å": 2.74, "mean_Å": 2.82}}, "charge_e": 0.56, "volume_Å³": 12.9, "moment_μB": 0.0}}}, {"hop": 4, "cell": 3, "between_sites_of": "Ru", "barrier_eV": {"r²SCAN": 0.21, "PBEsol": 0.2, "RPBE": 0.14}, "end_over_start_eV": {"r²SCAN": -0.49, "PBEsol": -0.39, "RPBE": -0.49}, "substitution_energy_eV": {"PBEsol": -0.66, "RPBE": -0.57}, "binding_to_the_vacancy_eV": {"RPBE": 0.27}, "activation_over_the_host's_own_atom_eV": {"PBEsol": -0.67, "RPBE": -0.58}, "barrier_of_the_host's_own_atom_eV": {"r²SCAN": 0.61, "RPBE": 0.46}, "log10_of_the_hop's_rate_per_s": {"100 °C": {"r²SCAN": 10.0, "PBEsol": 10.1, "RPBE": 11.0, "spread": 1.0}, "400 °C": {"r²SCAN": 11.5, "PBEsol": 11.6, "RPBE": 12.1, "spread": 0.6}}, "in_r²SCAN": {"with_no_vacancy": {"distance_from_the_site_Å": 0.2, "neighbours": {"N": {"count": 1, "shortest_Å": 2.1, "mean_Å": 2.1}, "Ru": {"count": 5, "shortest_Å": 2.52, "mean_Å": 2.62}, "W": {"count": 4, "shortest_Å": 2.85, "mean_Å": 2.93}}, "charge_e": 0.6, "volume_Å³": 11.5, "moment_μB": 0.0}, "at_the_start": {"neighbours": {"N": {"count": 1, "shortest_Å": 2.2, "mean_Å": 2.2}, "Ru": {"count": 4, "shortest_Å": 2.5, "mean_Å": 2.65}, "W": {"count": 4, "shortest_Å": 2.8, "mean_Å": 2.9}}, "charge_e": 0.57, "volume_Å³": 12.8, "moment_μB": 0.0, "atoms_near": "N -0.70 -0.48 -2.02; N -2.21 -0.95 0.45; Ru -0.78 2.38 -0.08; Ru 2.35 -0.26 -1.05; Ru 1.72 1.80 0.76; W -2.52 0.26 -1.18; W 1.20 -2.52 0.67; Ru 0.66 -2.07 -1.93; W -1.18 -1.79 1.99; W 2.28 -0.27 1.93; N 0.75 -1.60 2.61; N 2.97 -1.63 0.46; W 1.48 2.51 -1.84; N -0.76 -3.33 0.75; Ru 0.99 0.13 -3.36"}, "at_the_top": {"neighbours": {"N": {"count": 1, "shortest_Å": 2.38, "mean_Å": 2.38}, "Ru": {"count": 4, "shortest_Å": 2.41, "mean_Å": 2.77}, "W": {"count": 4, "shortest_Å": 2.61, "mean_Å": 2.88}}, "charge_e": 0.46, "volume_Å³": 13.7, "moment_μB": 0.0, "atoms_near": "N -2.00 -1.26 -0.30; Ru -0.54 2.18 -0.87; Ru 1.96 1.58 0.01; W -0.93 -2.08 1.27; W 2.52 -0.52 1.19; N 1.03 -1.92 1.89; W -2.21 -0.04 -1.94; N -0.46 -0.74 -2.82; Ru 2.46 -0.49 -1.71; Ru -2.77 -0.32 1.39; W 1.44 -2.77 -0.12; Ru 0.32 3.03 1.46; W -2.31 2.22 1.28; Ru 0.79 -0.59 3.36"}, "moving_most_across_the_top": "the guest", "at_the_end": {"neighbours": {"Ru": {"count": 6, "shortest_Å": 2.55, "mean_Å": 2.67}, "W": {"count": 5, "shortest_Å": 2.78, "mean_Å": 2.95}}, "charge_e": 0.27, "volume_Å³": 13.5, "moment_μB": 0.0}, "jump_Å": 2.28, "neighbours_left_behind": 5, "other_atoms_that_moved_over_1_Å": [], "band": [[0.0, 0.0], [0.3, 0.07], [0.8, 0.15], [1.1, 0.11], [1.7, -0.22], [2.0, -0.5], [2.3, -0.59]], "moved_with_spin": false, "rise_in_the_cell's_pressure_from_start_to_top_GPa": 0.09, "estimated_change_at_a_relaxed_volume_eV": {"barrier": 0.0}}}], "run_times": ["r²SCAN relaxations and elastic bands in our DFT code, for a hop into a vacancy, 3 runs (107 atoms): 35 to 79 s each on one H200.", "searches for lower electronic states, and single points in r²SCAN, PBEsol and RPBE, in our DFT code, 6 runs (107 to 108 atoms): 39 to 167 s each on one H200.", "a search for paths on the learned potential PET-MAD-S 1.6, 4 runs (107 atoms): 274 to 589 s each on 4 vCPUs (AMD EPYC).", "r²SCAN relaxations and elastic bands in our DFT code, for a hop into a vacancy, 5 runs (107 atoms): 29 to 52 s each on one H100.", "searches for lower electronic states, and single points in r²SCAN, PBEsol and RPBE, in our DFT code, 9 runs (107 to 108 atoms): 39 to 150 s each on one H100.", "r²SCAN relaxations in our DFT code, of a guest on the host's site, 4 runs (108 atoms): 173 to 486 s each on 8 vCPUs (AMD EPYC 9755).", "r²SCAN relaxation of an element's crystal in our DFT code, 3 runs (1 to 4 atoms): 9 to 23 s each on 8 vCPUs (AMD EPYC).", "PBEsol relaxation of an element's crystal in our DFT code, 3 runs (1 to 4 atoms): 7 to 18 s each on 8 vCPUs (AMD EPYC).", "RPBE relaxation of an element's crystal in our DFT code, 3 runs (1 to 4 atoms): 8 to 18 s each on 8 vCPUs (AMD EPYC)."]}